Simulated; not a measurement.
{"formula": "BaBi2O6", "space_group": "P-31m", "property": "effective masses", "method": {"name": "r²SCAN without spin–orbit coupling or phonons, as the bare bands' conductivity masses, averaged over each edge's carriers at 300 K", "program": "The DFT code and BoltzTraP2 26.3.1"}, "notes": ["A carrier's mass is the harmonic mean over directions.", "The distance to the next band is the least at one k-point, among the states within 0.1 eV of the edge.", "Spin–orbit coupling on its heavy atoms can change the masses markedly.", "Coordinates of k are in the reciprocal axes of the conventional cell.", "The remaining notes are on the crystal's structure and ground state.", "The gap in r²SCAN is typically 20 to 30% too narrow, by our tests."], "caution": "Some of these results are doubtful; see the notes after them.", "structure": {"cell": {"a": 5.606, "c": 5.781}, "sites": [["Ba", "1a", 0, 0, 0], ["Bi", "2d", "1/3", "2/3", 0.5], ["O", "6k", 0.3804, 0, 0.295]], "relaxed_in": "r²SCAN", "starting_structure": "a calculated one, made by putting other elements into a structure from the Materials Project or the Crystallography Open Database and relaxing it with the learned potential PET-OMat"}, "values": {"electron_mass_mₑ": 0.5, "electron_masses_by_direction_mₑ": {"in the ab plane": 0.44, "along c": 0.65}, "electron_density_of_states_mass_mₑ": 0.49, "effective_density_of_conduction_states_at_300_K_per_cm3": 8.5e+18, "conduction_bottom_at": "Γ", "distance_to_the_next_conduction_band_eV": 2.01, "hole_mass_mₑ": 4.3, "hole_masses_by_direction_mₑ": {"in the ab plane": 5.6, "along c": 3.0}, "hole_density_of_states_mass_mₑ": 16, "effective_density_of_valence_states_at_300_K_per_cm3": 1.6e+21, "valence_top_at": "near k = (0.15, 0.15, 0.14)", "distance_to_the_next_valence_band_eV": 0.0}, "ground_state": {"method": "r²SCAN", "program": "dft", "energy_above_hull_meV_per_atom": 0, "magnetic_order": "none"}, "notes_on_the_results": {"notes": ["The remaining notes are on the crystal's structure and ground state.", "Learned potentials relaxed some other structures of this formula and put them higher, and DFT didn't calculate them, so one may still be lower."], "on_the_method": {"known_error": "We have no test on bands as narrow as its holes', whose masses depend strongly on the functional, and whose real carriers often hop as small polarons, while in our tests the electrons' masses of 12 semiconductors were 8% off HSE06's."}}, "run_times": {"this_property": ["r²SCAN single point with band energies, 2 runs (9 atoms, 4×4×4 k-mesh): 4 s (bands at 1 k-point) and 5 s (bands at 55 k-points) on 4 vCPUs (AMD EPYC).", "r²SCAN single point with band energies, 4 runs (9 atoms, 4×4×4 k-mesh): from 4 s (bands at 281 k-points) to 8 s (bands at 320 k-points) on 16 vCPUs, summing to 28 s.", "BoltzTraP2, band interpolation and Boltzmann transport (9 atoms, 7 bands, 553 irreducible k-points): 10 s on 4 vCPUs (Intel Xeon).", "Together these used 8.7 vCPU-minutes."]}}